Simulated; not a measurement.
{"formula": "Sc3Sb2O2", "space_group": "C2/m", "property": "relaxed structure and formation energy", "method": {"name": "r²SCAN", "program": "dft", "known_error": "On compounds other than oxides and halides in our tests, it missed measured formation enthalpies by 0.06 eV per atom and volumes by 1.6% on average. Its competing phases and elements may have used any of our builds. Put on one zero, their energies agreed within 0.13 meV per atom in nine of ten, but about one magnetic run in fifty ended in another state."}, "notes": ["A learned potential took the relaxation's first steps, and DFT finished it. No distortion of lower symmetry was looked for, except any that an order of spins or orbitals brings, so the crystal may be unstable against one.", "The values with spin–orbit coupling rest on a further run, with no atom moved. All the others leave it out.", "The hull is built from a list of measured and predicted phases of these elements, in the same method. Most of those were relaxed by a learned potential and then loosely by DFT, which in a few left the potential's cell as it was.", "In our tests the cohesive energies of 22 transition metals missed by 0.4 eV per atom on average, and a compound carries its elements' errors in proportion.", "The states at the Fermi level are averaged over about 0.1 eV.", "A label such as Sc1 counts that element's sites, in the structure's order.", "The formation energy is relative to hcp Sc (ferromagnetic in r²SCAN, unlike the real metal; the moments lower that metal by about 40 meV per Sc atom), rhombohedral Sb and O₂ molecules.", "Our list of phases has no other structure of this formula, so none was compared."], "values": {"formation_energy_eV_per_atom": -2.272, "energy_above_hull_meV_per_atom": 98, "cohesive_energy_eV_per_atom": 5.54, "band_gap_eV": 0.0, "states_at_fermi_level_per_eV_per_atom": 0.15, "unenhanced_sommerfeld_coefficient_mJ_per_K2_per_mol_of_atoms": 0.34, "density_g_per_cm3": 5.0, "volume_Å3_per_atom": 19.47, "magnetic_order": "none", "formation_energy_with_spin_orbit_eV_per_atom": -2.272, "band_gap_with_spin_orbit_eV": 0.0, "states_at_fermi_level_with_spin_orbit_per_eV_per_atom": 0.15, "dimensions_of_bonding": 3, "is_polar": false, "nearest_neighbours_Å": {"Sc–O": 2.06, "Sc–Sb": 2.94}, "neighbours": {"Sc1": "2 O at 2.10 Å (180° apart), 4 Sb at 2.94 Å and 8 Sc (2 at 3.37, 4 at 3.48 and 2 at 3.56 Å)", "Sc2": "3 O (2 at 2.06 and 1 at 2.14 Å), 4 Sb (1 at 3.03, 2 at 3.20 and 1 at 3.42 Å) and 7 Sc at 3.23 to 3.56 Å", "Sb": "6 Sc at 2.94 to 3.42 Å", "O": "4 Sc (2 at 2.06, 1 at 2.10 and 1 at 2.14 Å) [OSc₄ tetrahedron, angles 101 to 120°]"}, "shortest_distances_of_other_pairs_Å": {"Sb–Sb": 3.56}, "lowest_mixture_of_other_formulas": [{"formula": "Sc2O3", "space_group": "Ia-3", "share_of_atoms": 0.476, "formation_energy_eV_per_atom": -3.857, "structure_is_from": "the Materials Project"}, {"formula": "ScSb", "space_group": "Fm-3m", "share_of_atoms": 0.476, "formation_energy_eV_per_atom": -1.121, "structure_is_from": "the Materials Project"}, {"formula": "Sb", "share_of_atoms": 0.048}], "energy_above_that_mixture_meV_per_atom": 98}, "structure": {"cell": {"a": 11.558, "b": 3.559, "c": 6.947, "beta": 107.51}, "sites": [["Sc", "2a", 0, 0, 0], ["Sc", "4i", 0.3046, 0, 0.2013], ["Sb", "4i", 0.3854, 0, 0.6583], ["O", "4i", 0.1614, 0, 0.9207]], "relaxed_in": "r²SCAN", "before_relaxation": {"source": "a calculated one from the Alexandria database", "space_group": "C2/m", "cell": {"a": 11.561, "b": 3.601, "c": 7.005, "beta": 108.47}, "sites": [["Sc", "2a", 0, 0, 0], ["Sc", "4i", 0.3071, 0, 0.2007], ["Sb", "4i", 0.3803, 0, 0.6551], ["O", "4i", 0.1603, 0, 0.9199]]}}, "notes_on_the_results": {"notes": ["Through its 2 O, Sc1 shares corners with 6 Sc (Sc–O–Sc 105 to 114°). Through its 3 O, Sc2 shares edges with 2 Sc, and corners with 5 Sc (Sc–O–Sc 105 to 120°). That count leaves out Sb.", "No lower state came from starting with parallel or opposed spins."]}, "run_times": {"relaxation_and_ground_state": ["The learned potential PET-MAD, first guess at the structure, which DFT may not use (7 atoms): 12 s on 4 vCPUs (Intel Xeon).", "r²SCAN single point, 8 runs (7 atoms): from 7 s to 20 s (both of those: 240 k-points, spin-polarised, light settings) on 4 vCPUs, summing to 1.9 min.", "r²SCAN single point, 5 runs: from 7 s (14 atoms, 120 k-points, spin-polarised, light settings) to 17 s (14 atoms, 144 k-points, spin-polarised, light settings) on 16 vCPUs, summing to 51 s.", "r²SCAN relaxation, 2 runs (7 atoms): 13 s (288 k-points, 6 steps) and 19 s (800 k-points, 5 steps) on 16 vCPUs (Intel Xeon).", "r²SCAN single point with band energies (7 atoms, 392 k-points, bands at 463 k-points): 6 s on 16 vCPUs (AMD EPYC).", "r²SCAN single point with density of states (7 atoms, 196 k-points, 1,568-point k-mesh for the density of states): 5 s on 16 vCPUs (AMD EPYC).", "r²SCAN+SOC single point with density of states (7 atoms, 196 k-points, 1,568-point k-mesh for the density of states): 39 s on 16 vCPUs (Intel Xeon).", "Together these used 44 vCPU-minutes."]}}